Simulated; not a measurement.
{"formula": "ZnIn14Ga", "space_group": "Cmmm", "property": "plasma frequency and Fermi velocity", "method": {"name": "r²SCAN", "program": "The DFT code and BoltzTraP2 26.3.1", "known_error": "In our tests on 28 metals, its plasma frequencies missed the measured ones by 13% in the median and were mostly too high, most of all in the magnets Fe and FeSn, at 1.7 and 2.6 times the measured."}, "notes": ["BoltzTraP2 interpolated the bands from 12195 irreducible k-points. The sums over the Fermi surface are at 300 K, without spin–orbit coupling. The plasma frequency is Drude's, unscreened. All electrons are taken to have one mean free path λ, which isn't calculated. Correlations that make electrons heavier are left out."], "structure": {"cell": {"a": 9.08, "b": 9.718, "c": 9.088}, "sites": [["Zn", "2a", 0, 0, 0], ["In", "2c", 0.5, 0, 0.5], ["In", "2d", 0, 0, 0.5], ["In", "4e", 0.25, 0.25, 0], ["In", "4f", 0.25, 0.25, 0.5], ["In", "8n", 0, 0.2546, 0.2424], ["In", "8o", 0.2421, 0, 0.2344], ["Ga", "2b", 0.5, 0, 0]], "relaxed_in": "r²SCAN", "starting_structure": "a calculated one from the Alexandria database"}, "values": {"plasma_frequency_eV": 8.89, "rms_fermi_velocity_1e5_m_per_s": 13.9, "resistivity_times_mean_free_path_1e-16_ohm_m2": 9.07, "lowest_plasma_frequency_eV": 8.51, "highest_plasma_frequency_eV": 9.33, "resistivity_times_mean_free_path_along_best_axis_1e-16_ohm_m2": 8.26, "resistivity_times_mean_free_path_along_worst_axis_1e-16_ohm_m2": 9.91}, "ground_state": {"method": "r²SCAN", "program": "dft", "energy_above_hull_meV_per_atom": 58, "magnetic_order": "none"}, "notes_on_the_results": {"notes": ["The plasma frequency is 9.33 eV along b, 8.82 along a and 8.51 along c, with a root mean square of 8.89. On their own k-mesh, these sums have 0.39 states per eV and atom at the Fermi level.", "The resistivity times λ is 8.26 × 10⁻¹⁶ Ω m² along b, 9.18 along a and 9.91 along c, with a harmonic mean of 9.07."]}, "run_times": {"this_property": ["r²SCAN single point with band energies, 23 runs (16 atoms, 108 k-points): from 9 s (bands at 42 k-points) to 3.0 min (bands at 1,525 k-points) on 16 vCPUs, summing to 31 min.", "BoltzTraP2, band interpolation and Boltzmann transport, 5 runs (16 atoms, 12 bands): from 8 s (42 irreducible k-points) to 34 s (1,658 irreducible k-points) on 4 vCPUs (AMD EPYC), summing to 88 s.", "BoltzTraP2, band interpolation and Boltzmann transport, 2 runs (16 atoms, 12 bands): 90 s (4,500 irreducible k-points) and 12 min (12,195 irreducible k-points) on 32 vCPUs (AMD EPYC).", "Together these used 15 vCPU-hours."]}}